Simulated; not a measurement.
{"formula": "Cu5Au6In", "space_group": "P2/m", "property": "Mössbauer parameters", "of": {"nucleus": "197Au"}, "method": {"name": "r²SCAN", "program": "dft", "known_error": "Those of linear gold(I) were 11 to 38% too small, and those of square-planar gold(III) up to 1.9 mm/s off, most of all where the measured one is near zero."}, "notes": ["Spin–orbit coupling is left out, which can move the gradients at and beside Au and In. In our tests it moved some heavy elements' by next to nothing, and Bi's in Bi₂Se₃ by over half."], "caution": "Some of these results are doubtful; see the notes after them.", "structure": {"cell": {"a": 4.589, "b": 5.895, "c": 6.907, "beta": 100.1}, "sites": [["Cu", "1a", 0, 0, 0], ["Cu", "2m", 0.2999, 0, 0.6782], ["Cu", "2n", 0.3086, 0.5, 0.6732], ["Au", "2j", 0.5, 0.2387, 0], ["Au", "4o", 0.2025, 0.2452, 0.3513], ["In", "1b", 0, 0.5, 0]], "relaxed_in": "r²SCAN", "starting_structure": "a calculated one from the Alexandria database"}, "values": {"sites": {"Au1": {"isomer_shift_mm_per_s": null, "quadrupole_splitting_mm_per_s": 0.64, "Vzz_1e21_V_per_m2": 5.47, "asymmetry": 0.79, "Vzz_axis": "at 64° to its shortest bond (to Cu)"}, "Au2": {"isomer_shift_mm_per_s": null, "quadrupole_splitting_mm_per_s": 0.57, "Vzz_1e21_V_per_m2": 5.3, "asymmetry": 0.33, "Vzz_axis": "at 36° to its shortest bond (to Cu)"}}}, "ground_state": {"method": "r²SCAN", "program": "dft", "energy_above_hull_meV_per_atom": 27, "magnetic_order": "none"}, "notes_on_the_results": {"notes": ["The parameters are for atoms at rest. Velocities are for the γ ray of 77.3 keV. The splitting has the sign of eQVzz, for the ground level's tabulated quadrupole moment Q of +547 mb (Stone, IAEA, INDC(NDS)-0833, 2021). A site's number counts its element's sites in the structure's order.", "At Au1 the isomer shift comes out as +1.88 mm/s.", "At Au1, a coarser mesh of k-points changes the quadrupole splitting by 0.04 mm/s.", "At Au2 the isomer shift comes out as +1.31 mm/s.", "At Au2, a coarser mesh of k-points changes the quadrupole splitting by 0.05 mm/s.", "By Löwdin's projections in the DFT code, Au1's d orbitals hold 9.72 electrons, and dxy + dx²−y² − (dxz + dyz)/2 − dz² is +0.02, with z along the axis of Vzz; Au2's d orbitals hold 9.76 electrons, and dxy + dx²−y² − (dxz + dyz)/2 − dz² is +0.01, with z along the axis of Vzz. These counts move charge from anions to cations, so they compare only between sites with like neighbours, and to about 0.03 electron. A positive imbalance makes Vzz more positive, but uneven p orbitals, which aren't counted, often outweigh it.", "The isomer shift is against a source in Pt, from the density at the nucleus by a straight line that is fitted to the measured shifts of 12 sites. It misses those by nearly a fifth of their range, so the shift isn't given as a value."]}, "run_times": {"this_property": ["r²SCAN single point with electric field gradients (12 atoms, 1,008 k-points): 58 s on 16 vCPUs (Intel Xeon).", "r²SCAN single point with electric field gradients on a coarser k-mesh as a check (12 atoms, 490 k-points): 22 s on 4 vCPUs (AMD EPYC).", "r²SCAN single point (12 atoms, 504 k-points): 41 s on 16 vCPUs (AMD EPYC).", "Together these used 28 vCPU-minutes."]}}